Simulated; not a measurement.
{"formula": "CeNiAl", "space_group": "P-62m", "property": "electric field gradients and quadrupole couplings", "method": {"name": "r²SCAN", "program": "our DFT code", "known_error": "In our tests on 74 crystals, 83 quadrupole couplings of various elements lay typically 10% from the measured ones, and within 25% four times in five, though small ones can be far off."}, "notes": ["The gradients are for atoms at rest. Vzz is the tensor's principal value of largest size. A coupling is the size of eQVzz/h, for the isotope's tabulated quadrupole moment Q (Stone, IAEA, INDC(NDS)-0833, 2021). A site's number counts its element's sites in the structure's order.", "Spin–orbit coupling is left out, which can move the gradients at and beside Ce. In our tests it moved some heavy elements' by next to nothing, and Bi's in Bi₂Se₃ by over half.", "The remaining notes are on the crystal's structure and ground state.", "r²SCAN leaves the 4f electron of trivalent Ce at the Fermi level, which can make an insulator a metal. A partly filled 4f shell has several states in r²SCAN, and a calculation can end in one that is up to 0.1 eV per atom above the lowest."], "caution": "Some of these results are doubtful; see the notes after them.", "values": {"sites": {"Ce": {"Vzz_1e21_V_per_m2": null}, "Ni1": {"Vzz_1e21_V_per_m2": -0.26, "asymmetry": 0.0, "isotope": "61Ni", "quadrupole_coupling_size_MHz": 1.03, "highest_NQR_line_MHz": 0.515}, "Ni2": {"Vzz_1e21_V_per_m2": 9.51, "asymmetry": 0.0, "isotope": "61Ni", "quadrupole_coupling_size_MHz": 37.2, "highest_NQR_line_MHz": 18.6}, "Al": {"Vzz_1e21_V_per_m2": -0.59, "asymmetry": 0.33, "Vzz_axis": "along c", "isotope": "27Al", "quadrupole_coupling_size_MHz": 2.09, "highest_NQR_line_MHz": 0.614}}}, "structure": {"cell": {"a": 6.88, "c": 4.01}, "sites": [["Ce", "3f", 0.4251, 0, 0], ["Ni", "1a", 0, 0, 0], ["Ni", "2d", "1/3", "2/3", 0.5], ["Al", "3g", 0.77, 0, 0.5]], "relaxed_in": "r²SCAN", "starting_structure": "a calculated one from the Materials Project"}, "ground_state": {"method": "r²SCAN", "program": "our DFT code", "energy_above_hull_meV_per_atom": 0, "magnetic_order": "none"}, "notes_on_the_results": {"notes": ["In 10²¹ V/m², Vzz comes out as +15.4 (asymmetry 0.69) at Ce. That isn't given as a value, since the f shell may be partly filled, and this calculation can't be relied on for which of its orbitals are filled.", "By Löwdin's projections, Al's p orbital along the axis of Vzz holds 0.80 electrons, and the two across it 0.77 each on average. These counts move charge from anions to cations, so they compare only between sites with like neighbours, and to about 0.03 electron. In our tests an imbalance of under 0.2 electron followed the gradient poorly.", "The gradient at Ni1 and Ni2 is less sure than the known error says. In our repeats of gradients over 0.3 × 10²¹ V/m² that passed our other checks, our DFT code's and VASP's sizes differed by over a quarter at 17 of 48 sites of Ni and 12 of 44 of Ir, against 4% of all others.", "At Ni1 and Ni2, a coarser mesh of k-points may change the gradient by up to a quarter, or by 0.04 × 10²¹ V/m² where it is small.", "The remaining notes are on the crystal's structure and ground state.", "Learned potentials relaxed some other structures of this formula and put them higher, and DFT didn't calculate them, so one may still be lower."]}, "run_times": {"this_property": ["Our DFT code, r²SCAN single point with electric field gradients (9 atoms, 2,880 k-points): 98 s on 16 vCPUs (AMD EPYC).", "Our DFT code, r²SCAN single point with electric field gradients (9 atoms, 1,600 k-points): 1.8 min on 4 vCPUs (AMD EPYC).", "Our DFT code, r²SCAN single point (9 atoms, 588 k-points): 60 s on 4 vCPUs (AMD EPYC).", "Together these used 37 vCPU-minutes."]}}